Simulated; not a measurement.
{"kind": "a ferroelectric domain wall's energy and its barrier to moving", "material": "AlN", "phase": "wurtzite (P6₃mc), whose non-polar parent has flat hexagonal layers. That phase is assumed, and needn't be the stable one, nor switch in practice", "condition": "a bulk crystal strained across its polar axis, by +4% in both directions, with c relaxed, as in a film", "wall": "180° wall on (11-20), the armchair inversion boundary", "method": "Plane-wave PAW DFT at 0 K, with no applied field and no zero-point energy, in our DFT code, whose builds are named with the runs below. The main method is r²SCAN+rVV10, on whose forces the structures were relaxed. The periodic cell has 60 sites and two walls, and is 24 Å long. Its first two vectors are the single domain's, and its third was free, under that domain's own stress, so that the energies are enthalpies. The two domains were joined at a plane and relaxed, from 3 starts. The learned potential PET-MAD then relaxed 15 shaken or shifted copies of one wall, and found no other low form that passed our tests. The step is a climbing elastic band of 7 images, on which one wall moves by 1.61 Å to its next like place, everywhere at once. PET-MAD relaxed 4 starting paths, and DFT 1 of them, with steps that the potential proposed. All that was done again in r²SCAN and PBEsol, each from its own relaxed crystal. The values in LDA and HSE06 are single points on the main method's structures, stretched to each one's own lattice, which tend to agree better than separate relaxations would. Our DFT code's energies are on a 4×4×1 k-mesh through Γ, where the relaxations had it shifted, at a cutoff of 540 eV (510 in HSE06). Its search for lower electronic states was on for each of those points, which were closed shells, without spin. A real wall moves far more easily, by small nuclei and with the help of heat.", "numerical_checks": "In a few early wurtzites and PbTiO₃, VASP's wall energies and barriers on the same structures lay within 3% of these. In 19 walls a search three times as wide changed no energy by over 0.1%, and lowered no barrier by over 3.4 mJ/m² (7%). In short cells of 17 wurtzites and PbTiO₃ the RPA's wall energies lay 3 to 14% over r²SCAN's, and its barriers within 9%. In AgI, CuI and CuBr its energies were 25 to 290% higher, and its barriers up to 41%. In nine fluorites its energies lay within 3%, but for the Pbca wall's, which were about 10 mJ/m² (35 to 71%) lower, and its barriers were up to 54% higher. In longer cells GaN's values moved by under 1%, and the energy and barrier of PbTiO₃'s 90° wall by 1.5 and 11%.", "series": ["The 180° wall on (11-20), the armchair inversion boundary, in bulk AlN that is strained across its polar axis, changing the biaxial strain"], "lab_check": "No measured barrier or binding energy was found, nor any directly measured wall energy, so those are unchecked. The main method met five of six marks on walls' structure and gap, which were set beforehand. At GaN's (10-10) wall one domain's Ga layers lie 7.5 pm along c from the other's N layers, against a measured 8 ± 1 (7% less), and the wall expands by 4.7 pm, against 0 ± 4, which is the miss (1.7% of the planes' spacing; Labat et al., doi:10.1021/acsnano.5b03857). That plane is lower than (11-20), as is seen. The gap there is unchanged within 0.4%, where luminescence suggests a fall of 0.55% (arXiv:1607.04036). That met its mark only barely, so small changes of a gap shouldn't be trusted. In GaN with 31% Sc, the steps between facing columns are 2% larger for the metals, and 15% smaller for N, than those imaged in a film that its authors modelled at that share (arXiv:2312.08645).", "wall_energy_mJ_per_m2": {"r²SCAN+rVV10": 240.0, "r²SCAN": 230.6, "PBEsol": 232.1, "LDA": 244.3, "HSE06": 233.4}, "barrier_to_one_step_mJ_per_m2": {"r²SCAN+rVV10": 196.5, "r²SCAN": 199.7, "PBEsol": 171.8, "LDA": 179.1, "HSE06": 193.8}, "agreement": "The methods agree on the sign of the wall's energy, and span 6% of the largest value. The methods agree on the sign of the barrier, and span 14% of the largest value.", "frame": "The wall lies in the xy plane, with the domain A above it and B below, and a step moves it upwards, so that B grows. From the non-polar parent, A's cations are shifted against its anions towards +x, and B's towards −x, and at a 90° wall both towards +z as well. A row is a line of atoms along x.", "in_r²SCAN+rVV10": {"single_domain": {"lattice_Å": {"a": 3.228, "c": 4.846}, "tensile_stress_GPa": {"a": 16.4, "c": 0.0}, "change_of_polarisation_as_the_wall_passes_by_Berry_phases_µC_per_cm2": 232.2}, "expansion_across_the_wall_pm": 4, "offset_of_A's_cation_lattice_from_B's_along_x_and_y_pm": [62, 0], "rows_across_the_wall": {"columns": "element, height above the wall (Å), shift along x (Å) from the middle of its three anions in the basal plane and the two along c", "rows": ["Al -5.6 -0.517", "Al -5.6 -0.517", "Al -4.0 -0.517", "Al -4.0 -0.517", "Al -2.4 -0.518", "Al -2.4 -0.518", "Al -0.8 -0.415", "Al -0.8 -0.415", "Al 0.8 0.415", "Al 0.8 0.415", "Al 2.4 0.518", "Al 2.4 0.518", "Al 4.0 0.518", "Al 4.0 0.517", "Al 5.6 0.517", "Al 5.6 0.517"]}, "bonds_and_charges": {"about": "An ion's neighbours are the counter-ions within 1.27 times the mean of its three shortest bonds.", "in_a_domain": {"Al": {"ions_by_number_of_neighbours": {"4": 2}, "shortest_mean_longest_bond_Å": [1.906, 1.927, 1.934], "least_and_most_Bader_charge": [2.49, 2.5]}, "N": {"least_and_most_Bader_charge": [-2.5, -2.5]}}, "within_2.9_Å_of_the_wall": {"Al": {"ions_by_number_of_neighbours": {"4": 8}, "shortest_mean_longest_bond_Å": [1.903, 1.924, 1.939], "least_and_most_Bader_charge": [2.5, 2.5]}, "N": {"least_and_most_Bader_charge": [-2.5, -2.5]}}, "the_same_at_the_top_of_the_step": {"Al": {"ions_by_number_of_neighbours": {"4": 6}, "shortest_mean_longest_bond_Å": [1.896, 1.937, 2.315], "least_and_most_Bader_charge": [2.49, 2.5]}, "N": {"least_and_most_Bader_charge": [-2.5, -2.48]}}}, "step": {"wall's_area_in_the_cell_Å2": 27.1, "images'_energies_meV": [0, 159, 332, 271, 332, 222, 54, 1, 0], "share_of_the_step's_dipole_by_formal_charges": [0.0, 0.14, 0.33, 0.52, 0.67, 0.82, 0.93, 1.0, 1.0], "furthest_move": "Al, by 0.59 Å", "order": "The cell's 2 moving rows go one after another.", "field_that_would_tilt_every_image_below_the_start_to_first_order_MV_per_cm": 18.0}}, "in_r²SCAN": {"lattice_Å": {"a": 3.231, "c": 4.855}, "tensile_stress_GPa": {"a": 16.4, "c": 0.0}, "change_of_polarisation_as_the_wall_passes_by_Berry_phases_µC_per_cm2": 232.7}, "in_PBEsol": {"lattice_Å": {"a": 3.237, "c": 4.843}, "tensile_stress_GPa": {"a": 15.1, "c": 0.0}, "change_of_polarisation_as_the_wall_passes_by_Berry_phases_µC_per_cm2": 227.6}, "band_edges": {"about": "On the k-mesh, with the potentials lined up in the middles of the domains.", "r²SCAN+rVV10": {"gap_of_a_single_domain_eV": 4.057, "gap_of_the_cell_with_walls_eV": 3.954, "shifts_of_its_valence_and_conduction_edges_eV": [0.07, -0.03]}, "HSE06": {"gap_of_a_single_domain_eV": 4.79, "gap_of_the_cell_with_walls_eV": 4.686, "shifts_of_its_valence_and_conduction_edges_eV": [0.07, -0.03]}}, "structure_in_r²SCAN+rVV10": {"about": "The atoms within 5.5 Å of the plane where the domains were joined, in Å.", "cell": [[4.846, 0.0, 0.0], [0.0, 5.591, 0.0], [0.0, 2.795, 24.286]], "atoms": ["Al -0.237 1.772 -4.052", "Al 2.186 3.634 -4.052", "N 0.280 3.635 -4.050", "N 2.703 1.771 -4.050", "Al -0.239 4.568 -2.434", "Al 2.184 0.838 -2.434", "N 0.282 0.837 -2.438", "N 2.705 4.569 -2.438", "Al -0.221 1.788 -0.842", "Al 2.202 3.618 -0.842", "N 0.270 3.631 -0.837", "N 2.693 1.775 -0.837", "Al 0.370 4.584 0.848", "Al 2.793 0.822 0.849", "N -0.120 0.835 0.843", "N 2.303 4.571 0.843", "Al 0.388 1.773 2.440", "Al 2.811 3.633 2.440", "N -0.132 3.633 2.445", "N 2.291 1.773 2.445", "Al 0.387 4.567 4.059", "Al 2.810 0.839 4.059", "N -0.130 0.840 4.057", "N 2.293 4.566 4.057"]}, "run_times": ["r²SCAN+rVV10 relaxation of the unit cell in our DFT code, with starts or steps proposed by the learned potential PET-MAD, and its Berry phases, 2 runs (4 atoms): 26 to 50 s each on 8 vCPUs (AMD EPYC).", "r²SCAN+rVV10 relaxations and elastic bands of a clean wall in our DFT code, with starts or steps proposed by the learned potential PET-MAD (60 atoms): 362 s on 8 vCPUs (AMD EPYC).", "r²SCAN+rVV10 single points in our DFT code, with a search for lower electronic states (60 atoms): 45 s on 8 vCPUs (AMD EPYC).", "LDA relaxation of the unit cell in our DFT code, with starts or steps proposed by the learned potential PET-MAD, and its Berry phases, 2 runs (4 atoms): 17 to 19 s each on 8 vCPUs (AMD EPYC).", "LDA single points in our DFT code, with a search for lower electronic states (60 atoms): 23 s on 8 vCPUs (AMD EPYC).", "HSE06 relaxation of the unit cell in our DFT code, with starts or steps proposed by the learned potential PET-MAD, 2 runs (4 atoms): 19 to 23 s each on 8 vCPUs (AMD EPYC).", "HSE06 single points in our DFT code, with a search for lower electronic states (60 atoms): 29 s on one H200.", "r²SCAN relaxation of the unit cell in our DFT code, with starts or steps proposed by the learned potential PET-MAD, and its Berry phases, 2 runs (4 atoms): 22 to 28 s each on 8 vCPUs (AMD EPYC).", "r²SCAN relaxations and elastic bands of a clean wall in our DFT code, with starts or steps proposed by the learned potential PET-MAD (60 atoms): 344 s on 8 vCPUs (AMD EPYC).", "r²SCAN single points in our DFT code, with a search for lower electronic states (60 atoms): 33 s on 8 vCPUs (AMD EPYC).", "PBEsol relaxation of the unit cell in our DFT code, with starts or steps proposed by the learned potential PET-MAD, and its Berry phases, 2 runs (4 atoms): 20 to 32 s each on 8 vCPUs (AMD EPYC).", "PBEsol relaxations and elastic bands of a clean wall in our DFT code, with starts or steps proposed by the learned potential PET-MAD (60 atoms): 307 s on 8 vCPUs (AMD EPYC).", "PBEsol single points in our DFT code, with a search for lower electronic states (60 atoms): 24 s on 8 vCPUs (AMD EPYC)."]}